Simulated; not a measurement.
{"property": "binding energies and charge levels of a defect pair", "host": "monoclinic ZrO₂", "formula": "ZrO2", "space_group": "P2_1/c", "defect": "Nb on a site of Zr next to a vacancy of O", "symbol": "Nb_Zr–v_O", "method": "The defects' values and the gaps are calculated by DFT, and not measured. The main ones are the hybrid HSE06's, with PBE0's and r²SCAN's beside them where those were obtained. The program is the DFT code, a plane-wave PAW code, at 420 eV, with one mean-value k-point in each supercell. In every functional the cell is held at r²SCAN's lattice, and the host's sites and the distances between them are r²SCAN's. At each charge r²SCAN relaxed many starts in the small cell (sites, bonds made or broken, spins and random moves), and the best of those in the main cell. HSE06 then relaxed the best few at the charges that might be stable, with further starts where a carrier might settle on one atom. PBE0, whose gap is wider, relaxed HSE06's lowest states again. Charged cells have Kumagai and Oba's correction (Phys. Rev. B 89, 195205), by our own code, with the static permittivity. Band edges are the perfect crystal's in the same functional, a hybrid's from a coarse mesh plus r²SCAN's change to a fine one, and they aren't shifted to the measured gap. As a check of the size, r²SCAN's lowest structures were relaxed again in the large cell. There is no spin–orbit coupling, dispersion term or vibrational energy. Each run's spin is collinear and fixed. Open shells with no net spin were tried only on dangling bonds in a covalent crystal, or where some moments had turned over by themselves. Holes on separate anions were mostly tried only with parallel spins, so their net spin is undecided.", "known_error": "Against 60 measured levels of pairs, most of them in Si and none a deep one in an oxide, this method's HSE06 missed by 0.09 eV on average and by at most 0.42, so close levels or spins may be in the wrong order, and 14 of the 60 came out metastable or at or beyond a band's edge. Against 18 measured binding energies HSE06 missed by 0.21 eV on average and by at most 0.74, nearly always binding too strongly. Other functionals' values weren't checked against measurements. Levels in wide-gap oxides and nitrides are probably less sure, since they move with the share of exact exchange. The large cell moved about 95% of r²SCAN's levels and bindings by 0.09 eV or less, though it tends to move a layered host's further. Searching 61 defects again, with three times the random moves, found a lower state in HSE06 for 5 of them, by 0.2 to 0.5 eV, and at 7 of 183 stable charges.", "definitions": "The two parts are nearest neighbours of their kinds of site, and an interstitial lies beside its partner or on an atom beside it. A binding energy is the separate parts' energy less the pair's, so it's positive where they attract. At a fixed charge the parts share it in the cheapest way that their counted states allow, which may leave a hole (h⁺) or an electron (e⁻) to the crystal. At a given Fermi level each has its own stable charge, and electrons come and go at that level. A neutral defect is the lowest of its neutral state and its charged ones with their carriers given to the crystal, at the band's edge or self-trapped. Each charge has the lowest sites, shape and spin that were found for it, so a level may join states on unlike sites. Levels are thermodynamic. Stable charges, structures and unlabelled values are HSE06's. A level at or just beyond an edge is of a localised state, and may lie inside the real gap, above all where HSE06's is too narrow. Another functional's values are for the same charges, from its own valence band, and may lie outside its own gap. They're left out where no such state was obtained in it, or its lowest isn't counted. A state isn't counted if a carrier has over 30% of its weight spread on the far half of the atoms, so shallow, hydrogen-like levels are missing, and such a donor or acceptor shows as charged across the gap. Nor is one in which the host breaks down at an extreme charge, by joining its anions with more holes than the parts bring or by further atoms leaving their sites, though most that have a milder charge's shape do count, as do most pairs with v_O at +2. Such states weren't searched in full. A state's energy is its cell's less the perfect cell's, with its electrons exchanged at the valence band's top and no reservoir for its atoms. Its nearest atoms are in Å from its middle. An atom's moment is the spin in its share of the cell, which can be a neighbour's dangling bond's. A small v is a vacancy.", "notes_with_values_in_HSE06_unless_they_name_another_method": ["Some of these results are doubtful; see the notes after them."], "band_gap_eV": {"HSE06": 5.21, "PBE0": 5.97, "r2SCAN": 4.16}, "binding_energies": {"at_fixed_charge": [{"reaction": "Nb_Zr(+1) + v_O(+2) → Nb_Zr–v_O(+3)", "binding_eV": {"HSE06": -0.22, "PBE0": -0.22, "r2SCAN": -0.25, "r2SCAN_in_the_large_cell": -0.28}}, {"reaction": "Nb_Zr(+1) + v_O(+1) → Nb_Zr–v_O(+2)", "binding_eV": {"HSE06": 0.33, "PBE0": 0.33, "r2SCAN": 0.2, "r2SCAN_in_the_large_cell": 0.19}}, {"reaction": "Nb_Zr(0) + v_O(+1) → Nb_Zr–v_O(+1)", "binding_eV": {"HSE06": 0.42, "PBE0": 0.41, "r2SCAN": 0.54, "r2SCAN_in_the_large_cell": 0.53}}, {"reaction": "Nb_Zr(0) + v_O(0) → Nb_Zr–v_O(0)", "binding_eV": {"HSE06": 0.56, "PBE0": 0.55, "r2SCAN": 0.61, "r2SCAN_in_the_large_cell": 0.6}}, {"reaction": "Nb_Zr(-1) + v_O(0) → Nb_Zr–v_O(-1)", "binding_eV": {"HSE06": 0.46, "PBE0": 0.46, "r2SCAN": 0.5, "r2SCAN_in_the_large_cell": 0.49}}, {"reaction": "Nb_Zr(-1) + v_O(-1) → Nb_Zr–v_O(-2)", "binding_eV": {"HSE06": 0.29, "PBE0": 0.29, "r2SCAN": 0.36, "r2SCAN_in_the_large_cell": 0.34}}, {"reaction": "Nb_Zr(-1) + v_O(-1) + e⁻ → Nb_Zr–v_O(-3)", "binding_eV": {"HSE06": 0.3}}], "by_fermi_level_in_HSE06": [{"fermi_level": "the host's own trapped hole's", "reaction": "Nb_Zr(+1) + v_O(+2) → Nb_Zr–v_O(+3)", "doubt": "Undecided, since in HSE06 it would move by -0.5 eV with the rearranged states that aren't counted.", "binding_eV": {"HSE06": -0.22}}, {"fermi_level": "mid-gap", "reaction": "Nb_Zr(+1) + v_O(+2) → Nb_Zr–v_O(+3)", "binding_eV": {"HSE06": -0.22}}, {"fermi_level": "the conduction band's bottom", "reaction": "Nb_Zr(-1) + v_O(-1) + e⁻ → Nb_Zr–v_O(-3)", "binding_eV": {"HSE06": 0.3}}], "between_neutral_defects_in_HSE06": {"binding_eV": {"HSE06": 0.56}, "with_their_carriers_in_the_crystal": []}, "further_apart_in_r2SCAN": {"charge": 3, "about": "Some pairings beyond nearest neighbours, on the nearest pair's kinds of site, each relaxed once at its spin, with no search. A negative energy means that it's bound more strongly.", "pairings": [{"sites_apart_Å": 3.61, "energy_above_the_nearest_pair_eV": {"r2SCAN": 0.06}}, {"sites_apart_Å": 3.75, "energy_above_the_nearest_pair_eV": {"r2SCAN": 0.01}}, {"sites_apart_Å": 3.96, "energy_above_the_nearest_pair_eV": {"r2SCAN": 0.08}}, {"sites_apart_Å": 4.31, "energy_above_the_nearest_pair_eV": {"r2SCAN": -0.03}}, {"sites_apart_Å": 4.57, "energy_above_the_nearest_pair_eV": {"r2SCAN": 0.0}}, {"sites_apart_Å": 4.81, "energy_above_the_nearest_pair_eV": {"r2SCAN": 0.0}}, {"sites_apart_Å": 4.91, "energy_above_the_nearest_pair_eV": {"r2SCAN": -0.03}}, {"sites_apart_Å": 5.02, "energy_above_the_nearest_pair_eV": {"r2SCAN": -0.03}}]}}, "stable_charges_in_HSE06": [3, 2, 1, 0, -1, -2, -3], "charge_transition_levels": [{"transition": "(+3/+2)", "above_valence_band_eV": {"HSE06": 3.11, "PBE0": 3.49, "r2SCAN": 2.41, "r2SCAN_in_the_large_cell": 2.39}, "below_conduction_band_in_HSE06_eV": 2.09}, {"transition": "(+2/+1)", "above_valence_band_eV": {"HSE06": 3.7, "PBE0": 4.08, "r2SCAN": 2.89, "r2SCAN_in_the_large_cell": 2.88}, "below_conduction_band_in_HSE06_eV": 1.51}, {"transition": "(+1/0)", "above_valence_band_eV": {"HSE06": 3.88, "PBE0": 4.27, "r2SCAN": 3.26, "r2SCAN_in_the_large_cell": 3.26}, "below_conduction_band_in_HSE06_eV": 1.32}, {"transition": "(0/-1)", "above_valence_band_eV": {"HSE06": 4.53, "PBE0": 4.92, "r2SCAN": 3.83, "r2SCAN_in_the_large_cell": 3.83}, "below_conduction_band_in_HSE06_eV": 0.68}, {"transition": "(-1/-2)", "above_valence_band_eV": {"HSE06": 5.14, "PBE0": 5.54, "r2SCAN": 4.28, "r2SCAN_in_the_large_cell": 4.3}, "below_conduction_band_in_HSE06_eV": 0.07}, {"transition": "(-2/-3)", "above_valence_band_eV": {"HSE06": 5.19, "PBE0": 5.61, "r2SCAN": 4.41, "r2SCAN_in_the_large_cell": 4.43}, "below_conduction_band_in_HSE06_eV": 0.01}], "parts_alone": {"Nb_Zr": {"stable_charges_in_HSE06": [1, 0, -1], "charge_transition_levels": [{"transition": "(+1/0)", "above_valence_band_eV": {"HSE06": 3.79, "PBE0": 4.17, "r2SCAN": 3.23, "r2SCAN_in_the_large_cell": 3.22}, "below_conduction_band_in_HSE06_eV": 1.42}, {"transition": "(0/-1)", "above_valence_band_eV": {"HSE06": 4.43, "PBE0": 4.82, "r2SCAN": 3.72, "r2SCAN_in_the_large_cell": 3.72}, "below_conduction_band_in_HSE06_eV": 0.77}]}, "v_O": {"stable_charges_in_HSE06": [2, 1, 0, -1], "charge_transition_levels": [{"transition": "(+2/+1)", "above_valence_band_eV": {"HSE06": 3.66, "PBE0": 4.04, "r2SCAN": 2.86, "r2SCAN_in_the_large_cell": 2.86}, "below_conduction_band_in_HSE06_eV": 1.55}, {"transition": "(+1/0)", "above_valence_band_eV": {"HSE06": 4.03, "PBE0": 4.41, "r2SCAN": 3.33, "r2SCAN_in_the_large_cell": 3.33}, "below_conduction_band_in_HSE06_eV": 1.18}, {"transition": "(0/-1)", "above_valence_band_eV": {"HSE06": 4.97, "PBE0": 5.37, "r2SCAN": 4.14, "r2SCAN_in_the_large_cell": 4.15}, "below_conduction_band_in_HSE06_eV": 0.24}], "levels_at_or_just_beyond_an_edge_in_HSE06": [{"transition": "(-1/-2)", "above_valence_band_eV": {"HSE06": 5.28, "PBE0": 5.69, "r2SCAN": 4.4, "r2SCAN_in_the_large_cell": 4.41}, "below_conduction_band_in_HSE06_eV": -0.07, "below_conduction_band_in_PBE0_eV": 0.28}]}}, "states": [{"method": "HSE06", "charge": 3, "stable_for_fermi_levels_eV": [0.0, 3.11], "net_spin_μB": 0, "structure": "One Nb lies on a 7-fold site of Zr, with 6 O at 1.88 to 2.24 Å. A 3-fold site of O is empty, 2.32 Å from the Nb.", "energy_eV": {"HSE06": 194.688}, "of_which_Kumagai_Oba_correction_eV": 0.513, "nearest_atoms": ["Nb 0.39 0.36 1.03", "O -1.17 1.21 0.43", "O -0.77 -1.10 1.54", "O 1.01 1.72 2.27", "O 1.44 -0.74 -0.20", "O 1.50 -0.73 2.51", "O 1.42 1.84 -0.30", "Zr -2.30 0.81 -1.38", "Zr 0.90 -2.06 -1.86", "O -0.06 -1.04 -3.43", "O -0.90 2.10 -2.07", "O -0.93 -2.90 -1.98", "O -2.81 -0.72 -2.71", "O -3.17 -0.79 -0.10"], "next_state_found": {"method": "HSE06", "higher_by_eV": {"HSE06": 0.07}, "net_spin_μB": 0, "structure": "One Nb lies on a 7-fold site of Zr, with 6 O at 1.90 to 2.07 Å. A 3-fold site of O is empty, 2.32 Å from the Nb."}}, {"method": "HSE06", "charge": 2, "stable_for_fermi_levels_eV": [3.11, 3.7], "net_spin_μB": 1, "structure": "One Nb lies on a 7-fold site of Zr, with 6 O at 1.93 to 2.24 Å. A 3-fold site of O is empty, 2.27 Å from the Nb. Its largest moments, in μB, are 0.68 on Nb.", "energy_eV": {"HSE06": 197.801}, "of_which_Kumagai_Oba_correction_eV": 0.189, "nearest_atoms": ["Nb 0.95 -0.60 0.17", "O -0.39 -1.83 0.82", "O 2.34 -1.62 -0.84", "O 1.45 0.91 1.44", "O 0.02 -1.09 -1.66", "O 1.94 -1.57 1.77", "O -2.94 1.06 -0.99", "O 1.85 1.02 -1.09", "Zr -2.25 2.28 0.64", "Zr -1.70 -0.14 -2.19", "O -1.31 1.32 2.27", "O -0.52 1.42 -2.76", "O -0.42 3.15 0.77", "O -2.77 -1.61 -0.87"], "next_state_found": {"method": "HSE06", "higher_by_eV": {"HSE06": 0.25}, "net_spin_μB": 1, "structure": "One Nb lies on a 7-fold site of Zr, with 6 O at 1.91 to 2.15 Å. A 3-fold site of O is empty, 2.28 Å from the Nb. Its largest moments, in μB, are 0.77 on Nb."}}, {"method": "HSE06", "charge": 1, "stable_for_fermi_levels_eV": [3.7, 3.88], "net_spin_μB": 0, "structure": "One Nb lies on a 7-fold site of Zr, with 6 O at 1.89 to 2.33 Å. A 3-fold site of O is empty, 2.16 Å from the Nb.", "energy_eV": {"HSE06": 201.499}, "of_which_Kumagai_Oba_correction_eV": 0.02, "nearest_atoms": ["Nb 0.35 0.31 0.97", "O -0.76 -1.09 1.58", "O -1.26 1.38 0.61", "Zr -2.07 0.79 -1.25", "O 1.80 -0.78 -0.03", "Zr 0.86 -1.84 -1.67", "O 1.05 1.80 2.28", "O 1.54 -0.72 2.58", "O 1.50 1.90 -0.29", "O 0.01 -1.04 -3.44", "O -0.85 2.22 -2.00", "O -0.89 -2.89 -1.93", "O -2.75 -0.70 -2.63"], "next_state_found": {"method": "HSE06", "higher_by_eV": {"HSE06": 0.11}, "net_spin_μB": 0, "structure": "One Nb lies on a 7-fold site of Zr, with 6 O at 1.92 to 2.27 Å. A 3-fold site of O is empty, 2.11 Å from the Nb."}}, {"method": "HSE06", "charge": 0, "stable_for_fermi_levels_eV": [3.88, 4.53], "net_spin_μB": 1, "structure": "One Nb lies on a 7-fold site of Zr, with 6 O at 2.04 to 2.26 Å. A 4-fold site of O is empty, 2.09 Å from the Nb. Its largest moments, in μB, are 0.78 on Nb.", "energy_eV": {"HSE06": 205.384}, "of_which_Kumagai_Oba_correction_eV": 0, "nearest_atoms": ["Nb -0.76 0.53 0.48", "O -2.01 -0.88 1.26", "O -1.51 -0.05 -1.35", "O -2.51 1.72 0.17", "Zr 1.41 -2.03 0.95", "O -0.13 2.04 1.90", "O 0.33 -0.46 2.08", "Zr -0.40 -1.58 -2.09", "O 0.28 2.13 -0.72", "Zr 1.87 1.07 -1.70", "O 0.35 -3.00 -0.71", "O 1.17 -0.47 -3.01", "O 3.12 -0.90 1.24", "O 3.54 -0.11 -1.37", "O 2.64 1.73 0.18"], "next_state_found": {"method": "HSE06", "higher_by_eV": {"HSE06": 0.23}, "net_spin_μB": 1, "structure": "One Nb lies on a 7-fold site of Zr, with 6 O at 1.99 to 2.30 Å. A 4-fold site of O is empty, 2.22 Å from the Nb. Its largest moments, in μB, are 0.78 on Nb."}}, {"method": "HSE06", "charge": -1, "stable_for_fermi_levels_eV": [4.53, 5.14], "net_spin_μB": 2, "structure": "One Nb lies on a 7-fold site of Zr, with 6 O at 2.12 to 2.27 Å. A 4-fold site of O is empty, 2.02 Å from the Nb. Its largest moments, in μB, are 1.45 on Nb.", "energy_eV": {"HSE06": 209.916}, "of_which_Kumagai_Oba_correction_eV": 0.137, "nearest_atoms": ["Nb -0.73 0.53 0.46", "O -1.62 -0.11 -1.35", "Zr 1.35 -2.00 0.95", "O -2.06 -0.94 1.28", "O -2.54 1.74 0.20", "O 0.33 -0.48 2.15", "Zr -0.44 -1.58 -2.07", "O 0.27 2.18 -0.70", "O -0.16 2.11 1.98", "Zr 1.82 1.05 -1.67", "O 0.30 -3.02 -0.69", "O 1.13 -0.47 -3.00", "O 3.10 -0.90 1.25", "O 3.51 -0.10 -1.36"], "next_state_found": {"method": "HSE06", "higher_by_eV": {"HSE06": 0.07}, "net_spin_μB": 2, "structure": "One Nb lies on a 7-fold site of Zr, with 6 O at 2.11 to 2.50 Å. A 3-fold site of O is empty, 1.89 Å from the Nb. Its largest moments, in μB, are 1.59 on Nb."}}, {"method": "HSE06", "charge": -2, "stable_for_fermi_levels_eV": [5.14, 5.19], "net_spin_μB": 1, "structure": "One Nb lies 0.31 Å from a 7-fold site of Zr, with 6 O at 2.07 to 2.36 Å. A 4-fold site of O is empty, 1.86 Å from the Nb. Its largest moments, in μB, are 0.88 on Nb.", "energy_eV": {"HSE06": 215.055}, "of_which_Kumagai_Oba_correction_eV": 0.421, "nearest_atoms": ["Nb -0.68 0.49 0.41", "Zr 1.26 -1.90 0.96", "O -1.68 -0.05 -1.33", "O -2.11 -0.90 1.32", "Zr -0.47 -1.54 -1.97", "Zr 1.74 1.06 -1.60", "O 0.21 2.24 -0.64", "O 0.27 -0.43 2.22", "O -2.61 1.76 0.25", "O -0.18 2.14 2.01", "O 1.10 -0.45 -2.96", "O 0.26 -3.05 -0.66", "O 3.05 -0.84 1.30", "O 3.47 -0.06 -1.32"], "next_state_found": {"method": "HSE06", "higher_by_eV": {"HSE06": 0.06}, "net_spin_μB": 1, "structure": "One Nb lies on a 7-fold site of Zr, with 6 O at 2.13 to 2.27 Å. A 4-fold site of O is empty, 1.99 Å from the Nb. Its largest moments, in μB, are 1.31 on Nb and -0.29 on Zr."}}, {"method": "HSE06", "charge": -3, "stable_for_fermi_levels_eV": [5.19, 5.21], "net_spin_μB": 0, "structure": "One Nb lies 0.64 Å from a 7-fold site of Zr, with 4 O at 2.06 to 2.20 Å and 2 Zr at 2.71 to 2.86 Å. A 3-fold site of O is empty, 1.52 Å from the Nb.", "energy_eV": {"HSE06": 220.248}, "of_which_Kumagai_Oba_correction_eV": 0.83, "nearest_atoms": ["Nb 0.29 0.25 0.66", "Zr 0.82 -1.60 -1.26", "Zr -2.02 0.83 -0.91", "O -1.31 1.51 0.93", "O -0.67 -1.08 1.96", "O 2.20 -0.75 0.32", "O 1.52 1.98 0.07", "O 0.07 -1.03 -3.21", "O -0.88 -2.85 -1.65", "O -0.85 2.37 -1.68", "O 1.20 1.97 2.80", "O 1.73 -0.77 3.06", "O -2.73 -0.65 -2.35"], "next_state_found": {"method": "HSE06", "higher_by_eV": {"HSE06": 0.03}, "net_spin_μB": 2, "structure": "One Nb lies 0.57 Å from a 7-fold site of Zr, with 4 O at 2.09 to 2.23 Å and 1 Zr at 2.80 Å. A 3-fold site of O is empty, 1.60 Å from the Nb. Its largest moments, in μB, are 1.46 on Nb and 0.14 on Zr."}}, {"method": "HSE06", "charge": -4, "stable_for_fermi_levels_eV": null, "net_spin_μB": 1, "structure": "One Nb lies 0.66 Å from a 7-fold site of Zr, with 4 O at 2.10 to 2.25 Å and 2 Zr at 2.71 to 2.73 Å. A 3-fold site of O is empty, 1.51 Å from the Nb. Its largest moments, in μB, are 0.55 on Nb and 0.15 on Zr.", "energy_eV": {"HSE06": 225.617}, "of_which_Kumagai_Oba_correction_eV": 1.403}, {"method": "HSE06", "charge": -5, "stable_for_fermi_levels_eV": null, "net_spin_μB": 0, "structure": "One Nb lies 0.68 Å from a 7-fold site of Zr, with 4 O at 2.13 to 2.30 Å and 2 Zr at 2.63 to 2.71 Å. A 3-fold site of O is empty, 1.50 Å from the Nb.", "energy_eV": {"HSE06": 231.399}, "of_which_Kumagai_Oba_correction_eV": 2.112}], "search": {"charges_tried": [-5, -4, -3, -2, -1, 0, 1, 2, 3, 4], "r2SCAN_relaxations_in_the_small_cell": 514, "r2SCAN_relaxations_in_the_main_cell": 59, "HSE06_relaxations": 35}, "host_crystal": {"lattice": "relaxed in r²SCAN", "primitive_cell_Å": ["5.1540 0.0000 -0.0098", "0.0000 5.2256 0.0000", "-0.8618 0.0000 5.2606"], "atoms_Å": ["Zr 0.9036 0.2201 1.5249", "Zr 3.3885 5.0055 3.7259", "Zr 3.8195 2.8328 1.0956", "Zr 0.4727 2.3927 4.1552", "O -0.1904 3.8812 2.7459", "O 4.4826 1.3444 2.5049", "O 4.0516 1.2684 5.1352", "O 0.2405 3.9572 0.1156", "O 1.6574 0.8734 3.4432", "O 2.6348 4.3522 1.8076", "O 2.2039 3.4861 4.4379", "O 2.0883 1.7394 0.8129"], "static_permittivity_in_r2SCAN_xx_yy_zz": [22.5, 21.0, 16.8], "supercells": {"small": {"atoms": 72, "nearest_image_Å": 9.6}, "main": {"atoms": 144, "nearest_image_Å": 12.5, "matrix": [[-1, -2, -1], [1, -2, 1], [-2, 1, 1]], "k_point": [0.23, -0.23, 0.208]}, "large": {"atoms": 288, "nearest_image_Å": 16}}}, "notes_on_the_results": {"notes_with_values_in_HSE06_unless_they_name_another_method": ["Nb_Zr–v_O(-3) has another spin within 0.1 eV, so its spin is undecided.", "Nb_Zr(+3) has a state in which atoms of the host have joined or left their sites to take the further holes, which isn't counted. It would lie under the less positive charges for a Fermi level below 0.44 eV.", "In HSE06 the host traps a hole by itself, 0.17 eV from the band's edge, so a further one that a defect holds no more than 0.05 eV deeper isn't counted."]}, "run_times": ["search of many r²SCAN relaxations, four at a time, in the small cell, 15 runs (71 to 72 atoms): 582 to 3,989 s each on 16 vCPUs (AMD EPYC, Intel Xeon).", "r²SCAN relaxation, in the main cell, 68 runs: 39 to 358 s each on 8 vCPUs (AMD EPYC, Intel Xeon).", "HSE06 band edges, in the primitive cell (12 atoms): 15 s on 32 vCPUs (AMD EPYC).", "r²SCAN band edges, in the primitive cell, 2 runs (12 atoms): 4 to 33 s each on 32 vCPUs (AMD EPYC).", "HSE06 relaxation, in the main cell, 36 runs: 6 to 26 s each on one H100.", "r²SCAN relaxation, in the large cell, 9 runs: 4 to 17 s each on one H100.", "PBE0 relaxation, in the main cell, 9 runs: 5 to 13 s each on one H100.", "PBE0 band edges, in the primitive cell (12 atoms): 13 s on 32 vCPUs (AMD EPYC)."]}